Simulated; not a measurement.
{"formula": "Na3Ce3InS8", "space_group": "R-3m", "property": "band gap", "method": {"name": "HSE06, without phonons or spin–orbit coupling", "program": "dft", "known_error": "We have no test on such magnets, and in our tests on 44 magnetic insulators of 3d metals HSE06 missed the measured gap by 0.7 eV on average."}, "notes": ["Whether the gap is direct is judged in the zone of the magnetic cell, which is twice as large as the crystal's primitive cell and folds its bands.", "HSE06 with spin–orbit coupling isn't set up here for magnets.", "Spin–orbit coupling, which is left out, splits a partly filled f shell, and may change this gap markedly.", "The remaining notes are on the crystal's structure and ground state.", "r²SCAN leaves the 4f electron of trivalent Ce at the Fermi level, which can make an insulator a metal. A partly filled 4f shell has several states in r²SCAN, and a calculation can end in one that is up to 0.1 eV per atom above the lowest.", "r²SCAN+rVV10 can give a metal moments that are too large, or that the real one lacks, and can choose the wrong order."], "caution": "The crystal's structure or ground state is in some doubt; see the notes after the results.", "structure": {"cell": {"a": 8.074, "c": 19.691}, "sites": [["Na", "9d", 0.5, 0, 0.5], ["Ce", "9e", 0.5, 0, 0], ["In", "3a", 0, 0, 0], ["S", "6c", 0, 0, 0.2545], ["S", "18h", 0.1595, 0.8405, 0.0755]], "relaxed_in": "r²SCAN+rVV10", "starting_structure": "a calculated one from the Alexandria database"}, "values": {"band_gap_eV": 1.25, "gap_type": "direct", "least_direct_gap_eV": 1.25, "band_gap_with_spin_orbit_eV": null, "sizes_of_the_largest_moments_within_atomic_spheres_μB": {"Ce": 0.98}}, "ground_state": {"method": "r²SCAN+rVV10", "program": "dft", "energy_above_hull_meV_per_atom": 54, "band_gap_eV": 0.0, "magnetic_order": "antiferromagnetic", "kind_of_order_is_decided_in_this_method": false}, "notes_on_the_results": {"notes": ["The structure was relaxed as a metal's, since r²SCAN+rVV10 leaves it no gap.", "The remaining notes are on the crystal's structure and ground state.", "The magnetic order is undecided, since the lowest states are too close to rank with confidence.", "The magnetic order is in doubt, since the runs that ranked the orders may have filled the orbitals differently.", "The ground state's Fermi level lies less than 0.1 eV above a gap of about 1.1 eV, with 4 electrons between them for every 30 atoms, and less than 0.1 eV below a gap of about 0.7 eV, with 2 holes between them for every 30 atoms."]}, "run_times": {"this_property": ["HSE06 single point with band energies, 2 runs (30 atoms, 18 k-points, bands at 7 k-points, spin-polarised): 80 to 90 min each on 32 vCPUs (Intel Xeon)."]}}